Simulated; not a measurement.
{"formula": "C15H12S8", "space_group": "P2_1/c", "property": "refractive index and optical absorption", "method": {"name": "r²SCAN+rVV10 by independent particles, moved to HSE06's gap, without excitons, local fields, phonons or spin–orbit coupling", "program": "dft", "known_error": "In our tests on three crystals of molecules or rare-gas atoms the refractive index was 6 to 9% too high, partly because their relaxed cells are denser than the measured ones."}, "notes": ["Local fields, which are strong in a molecule or a molecular ion, would lower the index most along its bonds, and can halve the birefringence.", "The onsets rest on HSE06's gap, which is too narrow in such crystals, and leave out excitons, which lower a real edge and so take back much of that error, or reverse it. In our two tests, that gap lay 0.3 and 0.4 eV above the measured edge of absorption.", "Coordinates of k are in the reciprocal axes of the conventional cell."], "caution": "The crystal's structure or ground state is in some doubt; see the notes after the results.", "values": {"refractive_index_at_long_wavelengths": 2.0, "electronic_permittivity": 4.01, "refractive_index_at_589_nm": 2.1, "refractive_index_at_589_nm_by_polarisation": {"along b": 1.87, "at 32° from a": 2.18, "at 31° from c": 2.24}, "birefringence_at_long_wavelengths": 0.322, "birefringence_at_589_nm": 0.371, "abbe_number": null, "onset_of_direct_absorption_at_1_per_μm_eV": 2.66, "onset_above_band_gap_eV": 0.12, "onset_of_direct_absorption_at_10_per_μm_eV": 3.51, "direct_absorption_at_589_nm_per_μm": 0, "efficiency_of_an_ideal_solar_cell_0.5_μm_thick_by_direct_absorption_percent": 6.9}, "structure": {"cell": {"a": 8.739, "b": 6.86, "c": 14.821, "beta": 91.6}, "sites": [["C", "2a", 0, 0, 0], ["C", "4e", 0.0096, 0.1219, 0.3214], ["C", "4e", 0.1768, 0.1286, 0.3047], ["C", "4e", 0.2968, 0.1393, 0.3662], ["C", "4e", 0.4308, 0.5021, 0.019], ["C", "4e", 0.4364, 0.1319, 0.2337], ["C", "4e", 0.4344, 0.6281, 0.3295], ["C", "4e", 0.443, 0.1416, 0.3261], ["H", "4e", 0.0104, 0.5571, 0.1126], ["H", "4e", 0.0525, 0.5356, 0.2296], ["H", "4e", 0.0422, 0.7673, 0.1787], ["H", "4e", 0.341, 0.5403, 0.3002], ["H", "4e", 0.39, 0.7746, 0.3414], ["H", "4e", 0.4684, 0.5653, 0.3947], ["S", "4e", 0.1078, 0.6363, 0.4474], ["S", "4e", 0.2473, 0.1262, 0.1969], ["S", "4e", 0.2773, 0.1483, 0.4838], ["S", "4e", 0.3862, 0.6568, 0.1092]], "relaxed_in": "r²SCAN+rVV10", "starting_structure": "a measured one from the Crystallography Open Database"}, "ground_state": {"method": "r²SCAN+rVV10", "program": "dft", "energy_above_hull_meV_per_atom": 180, "magnetic_order": "none"}, "notes_on_the_results": {"notes": ["Every transition is moved up by 0.75 eV, which makes the least direct gap 2.55 eV, as in HSE06. That is also its band gap.", "The transition across r²SCAN+rVV10's least direct gap, at the zone-boundary point k = (0.5, 0, 0), is weak: its Kane energy 2|p|²/m is 0.03 eV, as a mean over polarisations. The first transition at that point whose mean Kane energy is 1 eV or more lies 2.18 eV higher.", "Some polarisation reaches 1 per μm at 2.59 eV, and at 2.73 eV all of them do, a spread of 0.14 eV. The first polarisation lies at 44° from c and the last at 18° from c, 62° apart.", "Up to 10 eV, the mean ε₂, smoothed by 0.1 eV, has 5 peaks, of which the lowest in energy and the most prominent are 0.34 at 2.8 eV, 1.9 at 3.6 eV, 9.4 at 4.9 eV and 3.4 at 9.3 eV.", "The mean index rises by 0.1159 from 656 to 486 nm, for an Abbe number of 9.5, which doesn't count, since the crystal absorbs at or near those wavelengths.", "Sunlight (AM1.5G) offers 5.7 mA/cm² above the band gap of 2.55 eV, of which a film 500 nm thick on a mirror, with no reflection at its front, absorbs 3.4. With only the radiative loss of a perfect absorber with that gap, a film's efficiency would be 6.9%.", "The remaining notes are on the crystal's structure and ground state.", "Its volume ends 6% smaller than in the measured structure from which it began. The calculation leaves out thermal and zero-point expansion.", "In our tests on crystals of molecules, so narrow a gap in r²SCAN+rVV10 was typically 25 to 40% narrower than HSE06's, which may itself be too narrow."]}, "run_times": {"this_property": ["HSE06 single point with band energies (70 atoms, 12 k-points, bands at 8 k-points): 66 s on 32 vCPUs (Intel Xeon).", "r²SCAN+rVV10 single point with independent-particle optics (70 atoms, 24 k-points, 12-point k-mesh for the optics, 316 bands, k·p interpolation between the k-points): 1.8 min on 16 vCPUs (Intel Xeon).", "r²SCAN+rVV10 single point with independent-particle optics (70 atoms, 24 k-points, 1 k-point for the optics, 96 empty bands): 58 s on 16 vCPUs (Intel Xeon).", "Together these used 79 vCPU-minutes."]}}